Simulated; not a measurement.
{"title": "Diffusion of Rh through θ-TaN, by Ta vacancies", "series": ["Guests in θ-TaN, on the Ta site", "Rh in conducting nitrides, on a metal's site"], "method": "Plane-wave PAW DFT in our DFT code, in a neutral periodic cell of the ideal crystal, of fixed size, at 0 K, with no zero-point energy or spin–orbit coupling. The learned potential PET-OMat-S 1.0 proposed starting structures, and gives none of the values. r²SCAN relaxed them with quicker settings: a 2×2×2 k-mesh, a smearing of 0.2 eV, coarser grids, larger cores for a host's late metals, and plane waves that fade out around 390 eV. r²SCAN's energies are single points at those structures, on a 6×6×6 mesh (interpolated from a coarser one) with that cutoff at 510 eV and a search for lower electronic and magnetic states, and are extrapolated from a smearing of 0.1 eV to none. PBEsol, RPBE and optB86b-vdW gave single points on the coarse mesh, with spin only where r²SCAN has moments and with those structures stretched to each one's own lattice, and take r²SCAN's correction for the mesh. Tantalum has 13 valence electrons.", "search": "The potential found 11 forms and tried 57 paths between them. r²SCAN then made 8 relaxations, screened the saddles that could matter by single points, and made 7 climbing-image elastic bands, from bent starts. No saddle's vibrations were calculated. The search allows one vacancy, within 5.2 Å of the guest, and at most one host atom on a wrong site, so it leaves out clusters of vacancies. This is diffusion through the perfect lattice, while in a real film grain boundaries are often much faster.", "definitions": "The migration barrier is the highest saddle of the lowest path found on which the guest can travel without end, over the defect's lowest form. The pair has to travel as a whole, so the vacancy must also get round the guest, or leave it and come back. A binding energy is positive where the two attract. The activation energies are the highest saddle over the lone guest on its site, with and without the cost of making the vacancy, and hold at low temperature while few guests are paired. But where a vacancy costs less than the binding energy, most guests on these sites are paired in equilibrium, so the one with equilibrium vacancies counts from the pair, and equals the migration barrier. Clusters aren't allowed for. A guest that prefers another sort of site has to pay that difference too. A removed host atom goes to a reservoir at either of two limits. Each is where the host meets that pure element (body-centred cubic Ta; N₂ gas) or, if that comes first, where the other element's vacancies cost nothing. Each method has its own limits, which are named as in r²SCAN. These are outer bounds, which ignore antisites, the host's other compounds and any that the guest would form. A relaxation volume is by how much the defect would swell the crystal at a fixed shape (which the bulk modulus also assumes), and directions are on the conventional cell's three axes.", "known_errors": "Against measurements, the main method's activation energies with equilibrium vacancies, taken at a pure element's chemical potential or midway between the two and not at these records' narrower limits, were 51% off on average (2.25 eV, and at worst 101% too high, for Mo in MoSi₂) for 10 cases in TiC, ZrC, NbC, NiAl, MoSi₂, TiSi₂, CoSi₂ and TiN, and 9 were too high. That misses our mark for the values. The other functionals erred alike. The cell's size and the search's limits explain a part. The rest, which wasn't tested, is probably that real samples are off stoichiometry, and diffuse by clusters of defects or along boundaries. So diffusion in a real film may be many decades faster. The barrier wasn't checked apart from the other terms. In tests, a final mesh 1.6 times as dense moved 9 barriers by 0.01 eV on average (0.4% of their size, and 0.03 eV at most), and 21 vacancies' formation energies by 0.03 eV on average (1.4% of their size, and 0.13 eV at most). Cells of twice the size moved 14 barriers by 0.09 eV on average (3.0% of their size, and 0.39 eV at most), and 12 vacancies' formation energies by 0.07 eV on average (2.3% of their size, and 0.29 eV at most). VASP in our DFT code's place moved 7 barriers by 0.01 eV on average (0.3% of their size, and 0.02 eV at most), and 4 vacancies' formation energies by 0.01 eV on average (0.3% of their size, and 0.02 eV at most). The search can miss a lower path or form. Of 53 routes that a test searched again, twice as hard and with other potentials, 4 ended with a saddle or a resting form over 0.1 eV lower, and 2 with one that much higher, by up to 23% of the barrier. Binding energies are less sure in proportion. The denser mesh moved 7 of them by 0.03 eV on average (9% of their size, and 0.06 eV at most), and the larger cells moved 10 by 0.04 eV (10%, and 0.14 eV at most).", "host": {"name": "θ-TaN", "structure": "WC type", "space_group": "P-6m2 (187)", "r²SCAN lattice constants, Å": [2.936, 2.936, 2.885], "r²SCAN bulk modulus, GPa": 357, "supercell": "128 sites, at least 11.54 Å from their images", "formation energy, eV per atom": {"r²SCAN": -1.33, "PBEsol": -1.33, "RPBE": -0.94, "optB86b-vdW": -1.33}, "r²SCAN mean Bader charges, e": {"Ta": 1.66, "N": -1.66}, "r²SCAN chemical potentials, in eV from the pure elements'": {"Ta-rich": {"Ta": 0.0, "N": -2.65}, "N-rich": {"Ta": -2.65, "N": 0.0}}}, "values": {"migration barrier, eV": {"r²SCAN": 3.35, "PBEsol": 3.74, "RPBE": 3.44, "optB86b-vdW": 3.59}, "vacancy's formation energy, eV": {"against pure Ta": {"r²SCAN": 3.66, "PBEsol": 3.68, "RPBE": 3.01, "optB86b-vdW": 3.66}, "Ta-rich": {"r²SCAN": 3.66, "PBEsol": 3.68, "RPBE": 3.01, "optB86b-vdW": 3.66}, "N-rich": {"r²SCAN": 1.0, "PBEsol": 1.01, "RPBE": 1.12, "optB86b-vdW": 0.99}}, "activation energy with equilibrium vacancies, eV": {"Ta-rich": {"r²SCAN": 6.13, "PBEsol": 6.5, "RPBE": 5.56, "optB86b-vdW": 6.4}, "N-rich": {"r²SCAN": 3.48, "PBEsol": 3.83, "RPBE": 3.67, "optB86b-vdW": 3.73}}, "binding energy of the lowest pair, eV": {"r²SCAN": 0.87, "PBEsol": 0.92, "RPBE": 0.89, "optB86b-vdW": 0.86}, "activation energy at a fixed concentration of vacancies, eV": {"r²SCAN": 2.48, "PBEsol": 2.82, "RPBE": 2.55, "optB86b-vdW": 2.74}, "r²SCAN binding energy of a pair 5.09 Å apart, partly with the quicker settings, eV": -0.1, "the path's highest hop that moves the guest": {"in which": "the guest moves 2.22 Å", "its top over the lowest pair, eV": {"r²SCAN": 2.96, "PBEsol": 3.12, "RPBE": 2.88, "optB86b-vdW": 2.98}}, "directions": "That barrier is for travel within the (0 0 1) plane or any equivalent. A vacancy that goes further than 5.2 Å from the guest wasn't tried, and might open more directions at that barrier.", "migration barrier in all three dimensions (an upper bound), eV": {"r²SCAN": 4.26, "PBEsol": 4.32, "RPBE": 4.09, "optB86b-vdW": 4.2}, "agreement": "r²SCAN, PBEsol, RPBE and optB86b-vdW put the migration barrier from 3.35 to 3.74 eV, a spread of 12% of r²SCAN's value."}, "rates": {"about": "Each is log₁₀ of a rate in s⁻¹, as ν exp(−E/kT) with that functional's energy. ν is 3.1 THz, the frequency in a sine-shaped well of the limiting hop's r²SCAN height, length and mass. That leaves out the entropy and the number of equivalent hops, which can add two or more decades, and an error of 0.1 eV is 0.75 decades at 400 °C.", "one pair's passages over the highest saddle": {"100 °C": {"r²SCAN": -32.7, "PBEsol": -38.0, "RPBE": -33.9, "optB86b-vdW": -36.0}, "400 °C": {"r²SCAN": -12.6, "PBEsol": -15.5, "RPBE": -13.2, "optB86b-vdW": -14.4}, "800 °C": {"r²SCAN": -3.2, "PBEsol": -5.1, "RPBE": -3.6, "optB86b-vdW": -4.4}}}, "the lowest form, in r²SCAN": {"form": "The guest lies off the sites, 1.44 Å from the nearest. Empty sites: Ta (1.4 Å from the guest), Ta (1.4 Å from the guest).", "guest's nearest atoms' distances, Å": {"N": [1.98, 1.98, 1.98]}, "guest's Bader charge, e": 0.32, "guest's Bader volume, Å³": 17.7, "guest's moment, μB": 0.0, "relaxation volume, Å³": -2.7, "atoms around the guest (x y z from it, Å)": "N 1.71 -0.99 0.00; N -1.71 -0.99 0.00; N 0.00 1.98 0.00; Ta 1.49 -2.51 1.45; Ta -1.49 -2.51 1.45; Ta -1.49 -2.51 -1.45; Ta 1.49 -2.51 -1.45; Ta 2.91 -0.03 1.45; Ta -2.91 -0.03 1.45; Ta 2.91 -0.03 -1.45; Ta -2.92 -0.03 -1.45; Ta 1.43 2.54 1.45; Ta -1.43 2.54 1.45; Ta 1.43 2.54 -1.45; Ta -1.43 2.54 -1.45; N 0.00 -3.37 0.00; N 2.92 1.69 0.00; N -2.92 1.69 0.00; N 1.55 -0.90 2.95; N -1.55 -0.90 2.95; N -1.55 -0.90 -2.95; N 1.55 -0.90 -2.95"}, "the highest saddle, in r²SCAN": {"on a hop in which": "an atom of Ta moves 2.81 Å", "that atom's nearest atoms' distances, Å": {"N": [1.93, 1.93]}, "guest's nearest atoms' distances, Å": {"N": [2.18, 2.19, 2.19, 2.19, 2.61, 2.62], "Ta": [2.65, 2.65]}, "guest's Bader charge, e": 0.26, "guest's Bader volume, Å³": 14.3, "guest's moment, μB": 0.0, "relaxation volume, Å³": -0.8, "atoms around the guest (x y z from it, Å)": "N 0.33 1.59 -1.46; N -1.21 -1.08 -1.46; N 0.33 1.59 1.46; N -1.21 -1.08 1.46; N 1.77 -1.03 -1.62; N 1.78 -1.03 1.63; Ta -1.13 2.39 0.00; Ta -2.64 -0.22 0.00; Ta 0.32 -0.19 -2.86; Ta 0.32 -0.19 2.87; Ta 1.82 2.32 0.00; Ta -1.11 -2.74 0.00; Ta 2.69 -1.55 0.00; N -2.62 1.51 -1.43; N -2.62 1.51 1.44"}, "path": {"about": "Energies here are r²SCAN's with the quicker settings, over form A, which is the lowest with the final ones. These hops can be repeated without end, and each round advances the guest by 2.54 Å along [1 2 0] on average.", "forms": {"A": {"energy, eV": 0.0, "form": "The guest lies off the sites, 1.44 Å from the nearest. Empty sites: Ta (1.4 Å from the guest), Ta (1.4 Å from the guest)."}, "B": {"energy, eV": 0.42, "form": "The guest is on a site of Ta, 0.36 Å from its centre. Empty site: Ta (3.0 Å from the guest)."}, "C": {"energy, eV": 0.49, "form": "The guest is on a site of Ta, 0.39 Å from its centre. Empty site: Ta (2.6 Å from the guest)."}}, "hops": [{"from": "B", "to": "B", "in which": "an atom of Ta moves 2.81 Å", "top, eV": 3.33}, {"from": "B", "to": "B", "in which": "an atom of Ta moves 2.84 Å", "top, eV": 2.76}, {"from": "B", "to": "C", "in which": "the guest moves 0.64 Å", "top, eV": 0.61}, {"from": "C", "to": "C", "in which": "the guest moves 2.22 Å", "top, eV": 2.87}, {"from": "C", "to": "B", "in which": "the guest moves 0.64 Å", "top, eV": 0.61}]}, "run_times": ["r²SCAN relaxation of the perfect supercell, in our DFT code (128 atoms): 56 s on 16 vCPUs (AMD EPYC).", "r²SCAN single points at the full cutoff, on the fine mesh with a search for lower electronic states, and on the coarse mesh, in our DFT code, 2 runs (127 to 128 atoms): 532 to 1,585 s each on 16 vCPUs (AMD EPYC).", "single points in PBEsol, RPBE, optB86b-vdW, in our DFT code, 2 runs (127 to 128 atoms): 117 to 940 s each on 8 vCPUs (AMD EPYC).", "relaxations of a reference crystal or molecule in each functional, in our DFT code, 8 runs (1 to 2 atoms): 5 to 23 s each on 8 vCPUs (AMD EPYC).", "a search for forms and paths with the learned potential PET-OMat-S 1.0, which only proposes structures (127 atoms): 1,212 s on 8 vCPUs (AMD EPYC).", "a stretch of the search for the lowest path, which is many r²SCAN relaxations and elastic bands, in our DFT code (127 atoms): 603 s on one H100.", "r²SCAN single points at the full cutoff, on the fine mesh with a search for lower electronic states, and on the coarse mesh, in our DFT code, 5 runs (127 to 128 atoms): 32 to 139 s each on one H100.", "single points in PBEsol, RPBE, optB86b-vdW, in our DFT code, 2 runs (127 to 128 atoms): 11 to 149 s each on one H100.", "a search for single sites' forms with the learned potential PET-OMat-S 1.0, which only proposes structures, 2 runs (127 to 128 atoms): 130 to 508 s each on 4 vCPUs (AMD EPYC).", "r²SCAN relaxations of one site, in our DFT code, 2 runs (127 to 128 atoms): 99 to 238 s each on 8 vCPUs (AMD EPYC, AMD EPYC 9755)."]}